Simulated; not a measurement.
{"formula": "BaCuZnF7", "space_group": "P2_1/c", "property": "effective masses", "method": {"name": "r²SCAN without spin–orbit coupling or phonons, as the bare bands' conductivity masses, averaged over each edge's carriers at 300 K", "program": "The DFT code and BoltzTraP2 26.3.1"}, "notes": ["A carrier's mass is the harmonic mean over directions.", "The distance to the next band is the least at one k-point, among the states within 0.1 eV of the edge.", "The moments are held in their order, which a real crystal may have lost at 300 K. Another order, even of nearly the same energy, can halve or double a heavy mass.", "Values are capped at 50 mₑ. A heavier mass is only rough, and the interpolation's noise can make it far too light.", "Coordinates of k are in the reciprocal axes of the conventional cell.", "The remaining notes are on the crystal's structure and ground state.", "r²SCAN can choose the wrong magnetic order, or give one to a crystal that really has none."], "caution": "Some of these results are doubtful; see the notes after them.", "structure": {"cell": {"a": 5.52, "b": 9.822, "c": 9.495, "beta": 93.06}, "sites": [["Ba", "4e", 0.2415, 0.1819, 0.0002], ["Cu", "4e", 0.305, 0.614, 0.1871], ["Zn", "4e", 0.1965, 0.6011, 0.8113], ["F", "4e", 0.0253, 0.7067, 0.2483], ["F", "4e", 0.1174, 0.5437, 0.6232], ["F", "4e", 0.1388, 0.0467, 0.6301], ["F", "4e", 0.2394, 0.691, 0.0029], ["F", "4e", 0.3853, 0.5433, 0.3646], ["F", "4e", 0.3948, 0.0558, 0.3776], ["F", "4e", 0.4767, 0.724, 0.7463]], "relaxed_in": "r²SCAN", "starting_structure": "a calculated one from the Materials Project"}, "values": {"electron_mass_mₑ": 25, "electron_masses_by_direction_mₑ": {"along a": 8.4, "along b": "over 50", "normal to the ab plane": "over 50"}, "electron_density_of_states_mass_mₑ": 21, "effective_density_of_conduction_states_at_300_K_per_cm3": 2.4e+21, "conduction_bottom_at": "zone-boundary point k = (0.5, 0.5, 0)", "distance_to_the_next_conduction_band_of_its_spin_eV": 0.0, "hole_mass_mₑ": 25, "hole_masses_by_direction_mₑ": {"at 9° from the normal to the ab plane": 13, "at 9° from a": 42, "along b": "over 50"}, "hole_density_of_states_mass_mₑ": 19, "effective_density_of_valence_states_at_300_K_per_cm3": 2e+21, "valence_top_at": "zone-boundary point k = (0.5, 0.5, 0)", "distance_to_the_next_valence_band_of_its_spin_eV": 0.0}, "ground_state": {"method": "r²SCAN", "program": "dft", "energy_above_hull_meV_per_atom": 0, "magnetic_order": "antiferromagnetic"}, "notes_on_the_results": {"notes": ["Electrons, whose edge lies at the zone-boundary point k = (0.5, 0.5, 0): 8.43 mₑ along a, 1300 along b and 3400 normal to the ab plane, with a harmonic mean of 25.1. Their density-of-states mass, with all bands and valleys, is 20.9 mₑ. Two bands of one spin meet at the edge, to within 5 meV.", "Holes, whose edge lies at the zone-boundary point k = (0.5, 0.5, 0): 12.8 mₑ at 9° from the normal to the ab plane, 42.5 at 9° from a and 63 along b, with a harmonic mean of 25.5. Their density-of-states mass, with all bands and valleys, is 18.7 mₑ. Two bands of one spin meet at the edge, to within 5 meV.", "The gap of these bands, 1.43 eV, is well under HSE06's, 3.23, but HSE06 can overstate the gaps of such compounds, so either may be the nearer.", "The remaining notes are on the crystal's structure and ground state.", "Without a U, the gap in r²SCAN of a compound with moments on an open d shell can be several times too narrow."], "on_the_method": {"known_error": "We have no test on magnets or on bands as narrow as its electrons' and holes', whose masses depend strongly on the functional, and whose real carriers often hop as small polarons."}}, "run_times": {"this_property": ["r²SCAN single point with band energies, 7 runs (40 atoms, 84 k-points, spin-polarised): from 75 s (bands at 2 k-points) to 4.5 min (bands at 178 k-points) on 16 vCPUs (AMD EPYC), summing to 24 min.", "BoltzTraP2, band interpolation and Boltzmann transport (40 atoms, 20 bands, 184 irreducible k-points): 7 s on 4 vCPUs (AMD EPYC).", "Together these used 6.3 vCPU-hours."]}}